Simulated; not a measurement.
{"material": "amorphous La₀.₇Si₀.₃O₁.₆₅ on GaN", "family": "amorphous insulators on GaN and silicon carbide", "design": {"channel": "GaN", "host": "La", "guest": "Si", "share": 0.3, "nitrogen": 0}, "what": "one periodic stack of amorphous La₀.₇Si₀.₃O₁.₆₅ and GaN(0001), with two interfaces", "formula": "Ga120La28H18N120O75Si12", "method": "Quenched from the melt with the learned potential PET-MAD, and partly relaxed in r²SCAN with the channel's inner planes held. The barriers use this stack's line-up, HSE06 edges for the channel, and dielectric-dependent PBE0 edges for the vibrating glass. The channel is two mirrored halves, whose backs are capped with hydrogen and face each other across a gap.", "check_against_measurements": {"summary": "Barriers for holes were compared with 18 photoemission values from three groups, mostly of simple oxides on GaN. A change of insulator within one group's values was 0.63 eV off, against 1.03 eV for predicting no change, but among the metal oxides alone it was hardly better than predicting no change. Barriers for electrons failed the same check (1.6 eV off, no better than no change), and oxynitrides, the interface's own dipole and the other properties are unchecked.", "properties": {"barrier for holes": {"bar": "missed, with an error in a change of 0.63 eV, where 0.5 was allowed and predicting no change gives 1.03", "least_change_taken_as_resolved": "0.65 eV"}}, "failed": {"barrier for electrons": "an error in a change of 1.63 eV, against a bar of 0.50 and 1.60 for predicting no change"}}, "known_limit": "Against 12 measured cases on GaN and SiC, ten of this method's conduction edges were within about 0.8 eV, as often high as low. MgO's was about 3 eV too low, and that of an oxide of Al and Ti 1.5 eV too high. So a change in the barrier for electrons between insulators was no better than predicting none.", "caveats": ["By our own rule, a cell is partly crystallised if its cations' strongest Bragg peak is over half a perfect crystal's. Glassy ones have 0.15 to 0.4 of it, and some lie between.", "The hybrid's gaps of these glasses can miss those of real films by about 2 eV either way. Silica's is 9.9 eV against a measured 8.9 (Afanas'ev and Stesmans, 2000), and MgO's barriers on GaN are 2.3 eV for holes and 0.1 for electrons, against a measured 1.2 and 2.8 (Supardan and colleagues, 2019)."], "against_photoemission": "This very pair wasn't compared. In the check's La₂O₃ on GaN, the barrier for holes is 0.97 eV below one group's measured value. This design may miss by another amount.", "quench_ps": 13.8, "partly_crystallised": false, "strongest_bragg_peak_of_the_cations": 0.195, "barriers_ev": {"electrons": 2.362, "holes": 0.515}, "r2scan_gap_at_one_k_point_ev": 1.992, "largest_force_left_ev_angstrom": 0.363, "structure_from_learned_potential": {"lattice_angstrom": [[9.567, 5.524, 0.0], [-9.567, 5.524, 0.0], [0.0, 0.0, 47.184]], "sites_fractional": [["Ga", 0.9989, 0.5075, 0.5966], ["Ga", 0.1717, 0.8332, 0.5934], ["Ga", 0.9951, 0.993, 0.5978], ["Ga", 0.1623, 0.3293, 0.5872], ["Ga", 0.3309, 0.6631, 0.5913], ["Ga", 0.3296, 0.1673, 0.5964], ["Ga", 0.4979, 0.4945, 0.5936], ["Ga", 0.6608, 0.8276, 0.5916], ["Ga", 0.5001, 0.998, 0.5955], ["Ga", 0.6679, 0.3321, 0.5961], ["Ga", 0.8262, 0.6609, 0.5917], ["Ga", 0.8339, 0.1714, 0.5954], ["N", 0.1642, 0.665, 0.5797], ["N", 0.3353, 0.0038, 0.5817], ["N", 0.1588, 0.1597, 0.5813], ["N", 0.3319, 0.495, 0.5805], ["N", 0.4981, 0.8326, 0.5796], ["N", 0.4987, 0.3295, 0.5815], ["N", 0.6608, 0.6621, 0.5789], ["N", 0.8321, 0.9995, 0.5827], ["N", 0.6651, 0.1637, 0.5817], ["N", 0.8306, 0.4969, 0.5804], ["N", 1.0, 0.8305, 0.5823], ["N", 0.9995, 0.3388, 0.5815], ["Ga", 0.1652, 0.6661, 0.539], ["Ga", 0.3344, 0.001, 0.5399], ["Ga", 0.1659, 0.1635, 0.5392], ["Ga", 0.3349, 0.5007, 0.5383], ["Ga", 0.5002, 0.8345, 0.5387], ["Ga", 0.5004, 0.3324, 0.54], ["Ga", 0.6659, 0.666, 0.5383], ["Ga", 0.8342, 0.0007, 0.5403], ["Ga", 0.6659, 0.1661, 0.5401], ["Ga", 0.8328, 0.4988, 0.5395], ["Ga", 0.0004, 0.8335, 0.5399], ["Ga", 0.998, 0.3345, 0.5391], ["N", 0.0, 0.5, 0.526], ["N", 0.1667, 0.8333, 0.526], ["N", 0.0, 0.0, 0.526], ["N", 0.1667, 0.3333, 0.526], ["N", 0.3333, 0.6667, 0.526], ["N", 0.3333, 0.1667, 0.526], ["N", 0.5, 0.5, 0.526], ["N", 0.6667, 0.8333, 0.526], ["N", 0.5, 0.0, 0.526], ["N", 0.6667, 0.3333, 0.526], ["N", 0.8333, 0.6667, 0.526], ["N", 0.8333, 0.1667, 0.526], ["Ga", 0.0, 0.5, 0.4846], ["Ga", 0.1667, 0.8333, 0.4846], ["Ga", 0.0, 0.0, 0.4846], ["Ga", 0.1667, 0.3333, 0.4846], ["Ga", 0.3333, 0.6667, 0.4846], ["Ga", 0.3333, 0.1667, 0.4846], ["Ga", 0.5, 0.5, 0.4846], ["Ga", 0.6667, 0.8333, 0.4846], ["Ga", 0.5, 0.0, 0.4846], ["Ga", 0.6667, 0.3333, 0.4846], ["Ga", 0.8333, 0.6667, 0.4846], ["Ga", 0.8333, 0.1667, 0.4846], ["N", 0.1667, 0.6667, 0.471], ["N", 0.3333, 1.0, 0.471], ["N", 0.1667, 0.1667, 0.471], ["N", 0.3333, 0.5, 0.471], ["N", 0.5, 0.8333, 0.471], ["N", 0.5, 0.3333, 0.471], ["N", 0.6667, 0.6667, 0.471], ["N", 0.8333, 1.0, 0.471], ["N", 0.6667, 0.1667, 0.471], ["N", 0.8333, 0.5, 0.471], ["N", 0.0, 0.8333, 0.471], ["N", 1.0, 0.3333, 0.471], ["Ga", 0.1667, 0.6667, 0.4295], ["Ga", 0.3333, 1.0, 0.4295], ["Ga", 0.1667, 0.1667, 0.4295], ["Ga", 0.3333, 0.5, 0.4295], ["Ga", 0.5, 0.8333, 0.4295], ["Ga", 0.5, 0.3333, 0.4295], ["Ga", 0.6667, 0.6667, 0.4295], ["Ga", 0.8333, 1.0, 0.4295], ["Ga", 0.6667, 0.1667, 0.4295], ["Ga", 0.8333, 0.5, 0.4295], ["Ga", 0.0, 0.8333, 0.4295], ["Ga", 1.0, 0.3333, 0.4295], ["N", 0.0, 0.5, 0.4159], ["N", 0.1667, 0.8333, 0.4159], ["N", 0.0, 0.0, 0.4159], ["N", 0.1667, 0.3333, 0.4159], ["N", 0.3333, 0.6667, 0.4159], ["N", 0.3333, 0.1667, 0.4159], ["N", 0.5, 0.5, 0.4159], ["N", 0.6667, 0.8333, 0.4159], ["N", 0.5, 0.0, 0.4159], ["N", 0.6667, 0.3333, 0.4159], ["N", 0.8333, 0.6667, 0.4159], ["N", 0.8333, 0.1667, 0.4159], ["Ga", 0.0, 0.5, 0.3745], ["Ga", 0.1667, 0.8333, 0.3745], ["Ga", 0.0, 0.0, 0.3745], ["Ga", 0.1667, 0.3333, 0.3745], ["Ga", 0.3333, 0.6667, 0.3745], ["Ga", 0.3333, 0.1667, 0.3745], ["Ga", 0.5, 0.5, 0.3745], ["Ga", 0.6667, 0.8333, 0.3745], ["Ga", 0.5, 0.0, 0.3745], ["Ga", 0.6667, 0.3333, 0.3745], ["Ga", 0.8333, 0.6667, 0.3745], ["Ga", 0.8333, 0.1667, 0.3745], ["N", 0.1667, 0.6667, 0.3609], ["N", 0.3333, 1.0, 0.3609], ["N", 0.1667, 0.1667, 0.3609], ["N", 0.3333, 0.5, 0.3609], ["N", 0.5, 0.8333, 0.3609], ["N", 0.5, 0.3333, 0.3609], ["N", 0.6667, 0.6667, 0.3609], ["N", 0.8333, 1.0, 0.3609], ["N", 0.6667, 0.1667, 0.3609], ["N", 0.8333, 0.5, 0.3609], ["N", 0.0, 0.8333, 0.3609], ["N", 1.0, 0.3333, 0.3609], ["H", 0.3333, 1.0, 0.3393], ["H", 0.1667, 0.1667, 0.3393], ["H", 0.3333, 0.5, 0.3393], ["H", 0.5, 0.8333, 0.3393], ["H", 0.6667, 0.6667, 0.3393], ["H", 0.6667, 0.1667, 0.3393], ["H", 0.8333, 0.5, 0.3393], ["H", 0.0, 0.8333, 0.3393], ["H", 1.0, 0.3333, 0.3393], ["Ga", 0.996, 0.4984, 0.9993], ["Ga", 0.1654, 0.8312, 0.0026], ["Ga", 0.0011, 0.0, 0.005], ["Ga", 0.1639, 0.3303, 0.9989], ["Ga", 0.3343, 0.672, 0.999], ["Ga", 0.3332, 0.1667, 0.9973], ["Ga", 0.499, 0.5004, 0.9965], ["Ga", 0.6666, 0.8332, 0.0017], ["Ga", 0.5036, 0.0012, 0.0008], ["Ga", 0.6658, 0.3339, 0.0014], ["Ga", 0.8335, 0.668, 0.0049], ["Ga", 0.833, 0.1644, 0.9989], ["N", 0.1638, 0.663, 0.0134], ["N", 0.3351, 0.0005, 0.0125], ["N", 0.1705, 0.1691, 0.0139], ["N", 0.3326, 0.501, 0.0114], ["N", 0.5, 0.8339, 0.0143], ["N", 0.4979, 0.3346, 0.0122], ["N", 0.662, 0.6642, 0.0136], ["N", 0.8327, 1.0, 0.0146], ["N", 0.6685, 0.168, 0.0137], ["N", 0.8323, 0.4995, 0.0146], ["N", 0.0023, 0.8331, 0.0168], ["N", 0.9977, 0.3316, 0.0124], ["Ga", 0.1663, 0.6654, 0.055], ["Ga", 0.3341, 0.0011, 0.0548], ["Ga", 0.1688, 0.1684, 0.0552], ["Ga", 0.3337, 0.5002, 0.0538], ["Ga", 0.4994, 0.8331, 0.0554], ["Ga", 0.4992, 0.3339, 0.0542], ["Ga", 0.6645, 0.6656, 0.0553], ["Ga", 0.8327, 0.0004, 0.0558], ["Ga", 0.6674, 0.1668, 0.0551], ["Ga", 0.8336, 0.4992, 0.0558], ["Ga", 0.0008, 0.8334, 0.0571], ["Ga", 0.9998, 0.3328, 0.0544], ["N", 0.0, 0.5, 0.0686], ["N", 0.1667, 0.8333, 0.0686], ["N", 0.0, 0.0, 0.0686], ["N", 0.1667, 0.3333, 0.0686], ["N", 0.3333, 0.6667, 0.0686], ["N", 0.3333, 0.1667, 0.0686], ["N", 0.5, 0.5, 0.0686], ["N", 0.6667, 0.8333, 0.0686], ["N", 0.5, 0.0, 0.0686], ["N", 0.6667, 0.3333, 0.0686], ["N", 0.8333, 0.6667, 0.0686], ["N", 0.8333, 0.1667, 0.0686], ["Ga", 0.0, 0.5, 0.1101], ["Ga", 0.1667, 0.8333, 0.1101], ["Ga", 0.0, 0.0, 0.1101], ["Ga", 0.1667, 0.3333, 0.1101], ["Ga", 0.3333, 0.6667, 0.1101], ["Ga", 0.3333, 0.1667, 0.1101], ["Ga", 0.5, 0.5, 0.1101], ["Ga", 0.6667, 0.8333, 0.1101], ["Ga", 0.5, 0.0, 0.1101], ["Ga", 0.6667, 0.3333, 0.1101], ["Ga", 0.8333, 0.6667, 0.1101], ["Ga", 0.8333, 0.1667, 0.1101], ["N", 0.1667, 0.6667, 0.1237], ["N", 0.3333, 1.0, 0.1237], ["N", 0.1667, 0.1667, 0.1237], ["N", 0.3333, 0.5, 0.1237], ["N", 0.5, 0.8333, 0.1237], ["N", 0.5, 0.3333, 0.1237], ["N", 0.6667, 0.6667, 0.1237], ["N", 0.8333, 1.0, 0.1237], ["N", 0.6667, 0.1667, 0.1237], ["N", 0.8333, 0.5, 0.1237], ["N", 0.0, 0.8333, 0.1237], ["N", 1.0, 0.3333, 0.1237], ["Ga", 0.1667, 0.6667, 0.1651], ["Ga", 0.3333, 1.0, 0.1651], ["Ga", 0.1667, 0.1667, 0.1651], ["Ga", 0.3333, 0.5, 0.1651], ["Ga", 0.5, 0.8333, 0.1651], ["Ga", 0.5, 0.3333, 0.1651], ["Ga", 0.6667, 0.6667, 0.1651], ["Ga", 0.8333, 1.0, 0.1651], ["Ga", 0.6667, 0.1667, 0.1651], ["Ga", 0.8333, 0.5, 0.1651], ["Ga", 0.0, 0.8333, 0.1651], ["Ga", 1.0, 0.3333, 0.1651], ["N", 0.0, 0.5, 0.1787], ["N", 0.1667, 0.8333, 0.1787], ["N", 0.0, 0.0, 0.1787], ["N", 0.1667, 0.3333, 0.1787], ["N", 0.3333, 0.6667, 0.1787], ["N", 0.3333, 0.1667, 0.1787], ["N", 0.5, 0.5, 0.1787], ["N", 0.6667, 0.8333, 0.1787], ["N", 0.5, 0.0, 0.1787], ["N", 0.6667, 0.3333, 0.1787], ["N", 0.8333, 0.6667, 0.1787], ["N", 0.8333, 0.1667, 0.1787], ["Ga", 0.0, 0.5, 0.2202], ["Ga", 0.1667, 0.8333, 0.2202], ["Ga", 0.0, 0.0, 0.2202], ["Ga", 0.1667, 0.3333, 0.2202], ["Ga", 0.3333, 0.6667, 0.2202], ["Ga", 0.3333, 0.1667, 0.2202], ["Ga", 0.5, 0.5, 0.2202], ["Ga", 0.6667, 0.8333, 0.2202], ["Ga", 0.5, 0.0, 0.2202], ["Ga", 0.6667, 0.3333, 0.2202], ["Ga", 0.8333, 0.6667, 0.2202], ["Ga", 0.8333, 0.1667, 0.2202], ["N", 0.1667, 0.6667, 0.2337], ["N", 0.3333, 1.0, 0.2337], ["N", 0.1667, 0.1667, 0.2337], ["N", 0.3333, 0.5, 0.2337], ["N", 0.5, 0.8333, 0.2337], ["N", 0.5, 0.3333, 0.2337], ["N", 0.6667, 0.6667, 0.2337], ["N", 0.8333, 1.0, 0.2337], ["N", 0.6667, 0.1667, 0.2337], ["N", 0.8333, 0.5, 0.2337], ["N", 0.0, 0.8333, 0.2337], ["N", 1.0, 0.3333, 0.2337], ["H", 0.3333, 1.0, 0.2554], ["H", 0.1667, 0.1667, 0.2554], ["H", 0.3333, 0.5, 0.2554], ["H", 0.5, 0.8333, 0.2554], ["H", 0.6667, 0.6667, 0.2554], ["H", 0.6667, 0.1667, 0.2554], ["H", 0.8333, 0.5, 0.2554], ["H", 0.0, 0.8333, 0.2554], ["H", 1.0, 0.3333, 0.2554], ["O", 0.5011, 0.0254, 0.7562], ["O", 0.3482, 0.0648, 0.9032], ["La", 0.6904, 0.3307, 0.7353], ["O", 0.3578, 0.5893, 0.8786], ["Si", 0.9997, 0.8353, 0.9536], ["O", 0.7889, 0.2912, 0.781], ["O", 0.5058, 0.5159, 0.9565], ["La", 0.8149, 0.1732, 0.8861], ["O", 0.524, 0.8504, 0.8115], ["O", 0.5478, 0.4117, 0.7898], ["Si", 0.6661, 0.9885, 0.9489], ["O", 0.3281, 0.78, 0.6767], ["O", 0.7516, 0.7677, 0.8787], ["O", 0.6769, 0.3265, 0.6343], ["La", 0.375, 0.3846, 0.8606], ["O", 0.8861, 0.3306, 0.7193], ["O", 0.2782, 0.758, 0.7289], ["O", 0.9825, 0.1324, 0.6934], ["O", 0.9643, 0.4856, 0.9605], ["La", 0.0768, 0.396, 0.8256], ["La", 0.0797, 0.7588, 0.8172], ["O", 0.502, 0.2697, 0.8595], ["O", 0.1551, 0.3172, 0.9597], ["O", 0.0057, 0.1356, 0.8889], ["La", 0.4263, 0.759, 0.7692], ["O", 0.2855, 0.3108, 0.7605], ["La", 0.7016, 0.6922, 0.9294], ["O", 0.0099, 0.9776, 0.9665], ["O", 0.2078, 0.8336, 0.633], ["La", 0.1526, 0.0911, 0.6736], ["O", 0.984, 0.851, 0.9203], ["Si", 0.6946, 0.5837, 0.703], ["O", 0.7782, 0.5648, 0.8492], ["O", 0.9507, 0.1044, 0.7599], ["La", 0.2931, 0.5098, 0.934], ["O", 0.6631, 0.848, 0.962], ["La", 0.1309, 0.1088, 0.7881], ["O", 0.5301, 0.9995, 0.961], ["O", 0.9876, 0.5375, 0.6342], ["La", 0.6752, 0.3239, 0.8257], ["O", 0.0683, 0.6388, 0.6948], ["O", 0.3768, 0.8365, 0.8774], ["O", 0.3166, 0.3279, 0.9083], ["La", 0.3725, 0.0313, 0.8534], ["O", 0.5673, 0.602, 0.8398], ["La", 0.5006, 0.2915, 0.9231], ["O", 0.0131, 0.8805, 0.6996], ["O", 0.6761, 0.8549, 0.7652], ["Si", 0.9273, 0.4493, 0.7778], ["O", 0.6548, 0.0889, 0.8475], ["Si", 0.8203, 0.4262, 0.943], ["Si", 0.3775, 0.0137, 0.778], ["La", 0.3281, 0.8814, 0.9298], ["O", 0.0711, 0.4437, 0.775], ["O", 0.6624, 0.9499, 0.6997], ["O", 0.762, 0.6831, 0.7304], ["Si", 0.6489, 0.6555, 0.6432], ["O", 0.7866, 0.8769, 0.8239], ["O", 0.8536, 0.1935, 0.634], ["La", 0.9722, 0.959, 0.8579], ["O", 0.8562, 0.7076, 0.9665], ["O", 0.3378, 0.1628, 0.9583], ["La", 0.8674, 0.3662, 0.6692], ["O", 0.9834, 0.9699, 0.6369], ["O", 0.798, 0.5403, 0.9245], ["O", 0.5142, 0.511, 0.6334], ["O", 0.2947, 0.3626, 0.813], ["O", 0.2211, 0.5154, 0.702], ["La", 0.0564, 0.7791, 0.7385], ["La", 0.9867, 0.7288, 0.6595], ["O", 0.4537, 0.1192, 0.8044], ["Si", 0.2679, 0.6688, 0.8765], ["O", 0.6478, 0.7927, 0.631], ["O", 0.1735, 0.6232, 0.8482], ["O", 0.8999, 0.3694, 0.8575], ["O", 0.9821, 0.1628, 0.823], ["O", 0.937, 0.514, 0.8092], ["La", 0.1308, 0.1344, 0.929], ["O", 0.6393, 0.2227, 0.6917], ["La", 0.5777, 0.8294, 0.854], ["O", 0.897, 0.5391, 0.7551], ["La", 0.5095, 0.3015, 0.6647], ["O", 0.67, 0.6774, 0.6775], ["O", 0.2558, 0.0218, 0.7599], ["La", 0.8277, 0.9307, 0.7266], ["O", 0.333, 0.6973, 0.9604], ["Si", 0.399, 0.4109, 0.7843], ["O", 0.1374, 0.8265, 0.9626], ["O", 0.4821, 0.9527, 0.6348], ["La", 0.7087, 0.6876, 0.7896], ["La", 0.9469, 0.5725, 0.8844], ["O", 0.1765, 0.6332, 0.9056], ["O", 0.0521, 0.7898, 0.8629], ["La", 0.0792, 0.3205, 0.7312], ["Si", 0.6772, 0.6128, 0.864], ["O", 0.787, 0.6563, 0.6305], ["O", 0.456, 0.575, 0.7777], ["O", 0.1733, 0.0205, 0.8304], ["O", 0.5852, 0.5146, 0.8905], ["Si", 0.3377, 0.8077, 0.6426], ["O", 0.559, 0.4351, 0.71], ["O", 0.7961, 0.5362, 0.6871], ["O", 0.2876, 0.8505, 0.7905], ["O", 0.9659, 0.8216, 0.781], ["La", 0.7874, 0.0006, 0.6591], ["La", 0.7605, 0.0473, 0.7975], ["O", 0.6464, 0.9654, 0.915], ["O", 0.6778, 0.3428, 0.9621], ["O", 0.8106, 0.3291, 0.9163], ["O", 0.3257, 0.669, 0.6295], ["Si", 0.221, 0.6586, 0.7006], ["La", 0.4734, 0.9937, 0.7052], ["O", 0.3104, 0.1895, 0.6339], ["O", 0.8082, 0.1245, 0.96], ["O", 0.347, 0.0916, 0.6889]]}, "structure_after_r2scan": {"lattice_angstrom": [[9.567, 5.524, 0.0], [-9.567, 5.524, 0.0], [0.0, 0.0, 47.184]], "sites_fractional": [["Ga", 1.0, 0.5116, 0.5973], ["Ga", 0.1736, 0.8363, 0.5937], ["Ga", 0.9966, 0.9965, 0.5978], ["Ga", 0.1644, 0.3319, 0.5883], ["Ga", 0.3322, 0.6664, 0.5919], ["Ga", 0.3309, 0.1727, 0.5968], ["Ga", 0.4997, 0.4986, 0.5942], ["Ga", 0.6624, 0.8327, 0.5909], ["Ga", 0.5017, 0.0021, 0.5951], ["Ga", 0.6689, 0.3352, 0.5964], ["Ga", 0.8277, 0.6638, 0.592], ["Ga", 0.8359, 0.1759, 0.5956], ["N", 0.166, 0.6682, 0.5798], ["N", 0.3365, 0.0081, 0.5817], ["N", 0.1596, 0.1624, 0.581], ["N", 0.3334, 0.4983, 0.5808], ["N", 0.4983, 0.8355, 0.5793], ["N", 0.5004, 0.334, 0.5815], ["N", 0.6625, 0.6657, 0.5788], ["N", 0.8341, 0.0039, 0.5822], ["N", 0.6667, 0.1674, 0.5815], ["N", 0.8316, 0.5, 0.5805], ["N", 0.0016, 0.8332, 0.5823], ["N", 0.0022, 0.343, 0.5817], ["Ga", 0.1653, 0.6663, 0.5393], ["Ga", 0.3345, 0.0017, 0.5402], ["Ga", 0.1659, 0.1641, 0.5394], ["Ga", 0.335, 0.5009, 0.5388], ["Ga", 0.4999, 0.8346, 0.5388], ["Ga", 0.5006, 0.333, 0.5403], ["Ga", 0.666, 0.6661, 0.5385], ["Ga", 0.8347, 0.0015, 0.5403], ["Ga", 0.6661, 0.1667, 0.5402], ["Ga", 0.8329, 0.4991, 0.5398], ["Ga", 0.0007, 0.8337, 0.5402], ["Ga", 0.9986, 0.3352, 0.5396], ["N", 0.0, 0.5, 0.526], ["N", 0.1667, 0.8333, 0.526], ["N", 0.0, 0.0, 0.526], ["N", 0.1667, 0.3333, 0.526], ["N", 0.3333, 0.6667, 0.526], ["N", 0.3333, 0.1667, 0.526], ["N", 0.5, 0.5, 0.526], ["N", 0.6667, 0.8333, 0.526], ["N", 0.5, 0.0, 0.526], ["N", 0.6667, 0.3333, 0.526], ["N", 0.8333, 0.6667, 0.526], ["N", 0.8333, 0.1667, 0.526], ["Ga", 0.0, 0.5, 0.4846], ["Ga", 0.1667, 0.8333, 0.4846], ["Ga", 0.0, 0.0, 0.4846], ["Ga", 0.1667, 0.3333, 0.4846], ["Ga", 0.3333, 0.6667, 0.4846], ["Ga", 0.3333, 0.1667, 0.4846], ["Ga", 0.5, 0.5, 0.4846], ["Ga", 0.6667, 0.8333, 0.4846], ["Ga", 0.5, 0.0, 0.4846], ["Ga", 0.6667, 0.3333, 0.4846], ["Ga", 0.8333, 0.6667, 0.4846], ["Ga", 0.8333, 0.1667, 0.4846], ["N", 0.1667, 0.6667, 0.471], ["N", 0.3333, 1.0, 0.471], ["N", 0.1667, 0.1667, 0.471], ["N", 0.3333, 0.5, 0.471], ["N", 0.5, 0.8333, 0.471], ["N", 0.5, 0.3333, 0.471], ["N", 0.6667, 0.6667, 0.471], ["N", 0.8333, 1.0, 0.471], ["N", 0.6667, 0.1667, 0.471], ["N", 0.8333, 0.5, 0.471], ["N", 0.0, 0.8333, 0.471], ["N", 1.0, 0.3333, 0.471], ["Ga", 0.1667, 0.6667, 0.4295], ["Ga", 0.3333, 1.0, 0.4295], ["Ga", 0.1667, 0.1667, 0.4295], ["Ga", 0.3333, 0.5, 0.4295], ["Ga", 0.5, 0.8333, 0.4295], ["Ga", 0.5, 0.3333, 0.4295], ["Ga", 0.6667, 0.6667, 0.4295], ["Ga", 0.8333, 1.0, 0.4295], ["Ga", 0.6667, 0.1667, 0.4295], ["Ga", 0.8333, 0.5, 0.4295], ["Ga", 0.0, 0.8333, 0.4295], ["Ga", 1.0, 0.3333, 0.4295], ["N", 0.0, 0.5, 0.4159], ["N", 0.1667, 0.8333, 0.4159], ["N", 0.0, 0.0, 0.4159], ["N", 0.1667, 0.3333, 0.4159], ["N", 0.3333, 0.6667, 0.4159], ["N", 0.3333, 0.1667, 0.4159], ["N", 0.5, 0.5, 0.4159], ["N", 0.6667, 0.8333, 0.4159], ["N", 0.5, 0.0, 0.4159], ["N", 0.6667, 0.3333, 0.4159], ["N", 0.8333, 0.6667, 0.4159], ["N", 0.8333, 0.1667, 0.4159], ["Ga", 0.0, 0.5, 0.3745], ["Ga", 0.1667, 0.8333, 0.3745], ["Ga", 0.0, 0.0, 0.3745], ["Ga", 0.1667, 0.3333, 0.3745], ["Ga", 0.3333, 0.6667, 0.3745], ["Ga", 0.3333, 0.1667, 0.3745], ["Ga", 0.5, 0.5, 0.3745], ["Ga", 0.6667, 0.8333, 0.3745], ["Ga", 0.5, 0.0, 0.3745], ["Ga", 0.6667, 0.3333, 0.3745], ["Ga", 0.8333, 0.6667, 0.3745], ["Ga", 0.8333, 0.1667, 0.3745], ["N", 0.1667, 0.6667, 0.3609], ["N", 0.3333, 1.0, 0.3609], ["N", 0.1667, 0.1667, 0.3609], ["N", 0.3333, 0.5, 0.3609], ["N", 0.5, 0.8333, 0.3609], ["N", 0.5, 0.3333, 0.3609], ["N", 0.6667, 0.6667, 0.3609], ["N", 0.8333, 1.0, 0.3609], ["N", 0.6667, 0.1667, 0.3609], ["N", 0.8333, 0.5, 0.3609], ["N", 0.0, 0.8333, 0.3609], ["N", 1.0, 0.3333, 0.3609], ["H", 0.3333, 1.0, 0.3393], ["H", 0.1667, 0.1667, 0.3393], ["H", 0.3333, 0.5, 0.3393], ["H", 0.5, 0.8333, 0.3393], ["H", 0.6667, 0.6667, 0.3393], ["H", 0.6667, 0.1667, 0.3393], ["H", 0.8333, 0.5, 0.3393], ["H", 0.0, 0.8333, 0.3393], ["H", 1.0, 0.3333, 0.3393], ["Ga", 0.9956, 0.4976, 0.9983], ["Ga", 0.1698, 0.832, 0.0012], ["Ga", 0.0039, 0.9993, 0.005], ["Ga", 0.1691, 0.3373, 0.9995], ["Ga", 0.3375, 0.6703, 0.9983], ["Ga", 0.3335, 0.1664, 0.9968], ["Ga", 0.5019, 0.5011, 0.9969], ["Ga", 0.6695, 0.8338, 0.0017], ["Ga", 0.5081, 0.0026, 0.0013], ["Ga", 0.6663, 0.3345, 0.0013], ["Ga", 0.8383, 0.6698, 0.004], ["Ga", 0.838, 0.1665, 0.9998], ["N", 0.1658, 0.6625, 0.0124], ["N", 0.3381, 0.0009, 0.0125], ["N", 0.1714, 0.1713, 0.0136], ["N", 0.3375, 0.5033, 0.0125], ["N", 0.5024, 0.8337, 0.0143], ["N", 0.4983, 0.3339, 0.0126], ["N", 0.667, 0.6658, 0.0135], ["N", 0.8359, 0.0003, 0.015], ["N", 0.6728, 0.1702, 0.0139], ["N", 0.8337, 0.5002, 0.0145], ["N", 0.0072, 0.8336, 0.0167], ["N", 0.0007, 0.3345, 0.0129], ["Ga", 0.1664, 0.6653, 0.0543], ["Ga", 0.3341, 0.001, 0.0544], ["Ga", 0.1691, 0.169, 0.0549], ["Ga", 0.3345, 0.5009, 0.054], ["Ga", 0.4995, 0.8328, 0.0552], ["Ga", 0.499, 0.3337, 0.0541], ["Ga", 0.6653, 0.6657, 0.055], ["Ga", 0.833, 0.0003, 0.0558], ["Ga", 0.6678, 0.1673, 0.0551], ["Ga", 0.8338, 0.4995, 0.0554], ["Ga", 0.0013, 0.8332, 0.0568], ["Ga", 0.0002, 0.3336, 0.0545], ["N", 0.0, 0.5, 0.0686], ["N", 0.1667, 0.8333, 0.0686], ["N", 0.0, 0.0, 0.0686], ["N", 0.1667, 0.3333, 0.0686], ["N", 0.3333, 0.6667, 0.0686], ["N", 0.3333, 0.1667, 0.0686], ["N", 0.5, 0.5, 0.0686], ["N", 0.6667, 0.8333, 0.0686], ["N", 0.5, 0.0, 0.0686], ["N", 0.6667, 0.3333, 0.0686], ["N", 0.8333, 0.6667, 0.0686], ["N", 0.8333, 0.1667, 0.0686], ["Ga", 0.0, 0.5, 0.1101], ["Ga", 0.1667, 0.8333, 0.1101], ["Ga", 0.0, 0.0, 0.1101], ["Ga", 0.1667, 0.3333, 0.1101], ["Ga", 0.3333, 0.6667, 0.1101], ["Ga", 0.3333, 0.1667, 0.1101], ["Ga", 0.5, 0.5, 0.1101], ["Ga", 0.6667, 0.8333, 0.1101], ["Ga", 0.5, 0.0, 0.1101], ["Ga", 0.6667, 0.3333, 0.1101], ["Ga", 0.8333, 0.6667, 0.1101], ["Ga", 0.8333, 0.1667, 0.1101], ["N", 0.1667, 0.6667, 0.1237], ["N", 0.3333, 1.0, 0.1237], ["N", 0.1667, 0.1667, 0.1237], ["N", 0.3333, 0.5, 0.1237], ["N", 0.5, 0.8333, 0.1237], ["N", 0.5, 0.3333, 0.1237], ["N", 0.6667, 0.6667, 0.1237], ["N", 0.8333, 1.0, 0.1237], ["N", 0.6667, 0.1667, 0.1237], ["N", 0.8333, 0.5, 0.1237], ["N", 0.0, 0.8333, 0.1237], ["N", 1.0, 0.3333, 0.1237], ["Ga", 0.1667, 0.6667, 0.1651], ["Ga", 0.3333, 1.0, 0.1651], ["Ga", 0.1667, 0.1667, 0.1651], ["Ga", 0.3333, 0.5, 0.1651], ["Ga", 0.5, 0.8333, 0.1651], ["Ga", 0.5, 0.3333, 0.1651], ["Ga", 0.6667, 0.6667, 0.1651], ["Ga", 0.8333, 1.0, 0.1651], ["Ga", 0.6667, 0.1667, 0.1651], ["Ga", 0.8333, 0.5, 0.1651], ["Ga", 0.0, 0.8333, 0.1651], ["Ga", 1.0, 0.3333, 0.1651], ["N", 0.0, 0.5, 0.1787], ["N", 0.1667, 0.8333, 0.1787], ["N", 0.0, 0.0, 0.1787], ["N", 0.1667, 0.3333, 0.1787], ["N", 0.3333, 0.6667, 0.1787], ["N", 0.3333, 0.1667, 0.1787], ["N", 0.5, 0.5, 0.1787], ["N", 0.6667, 0.8333, 0.1787], ["N", 0.5, 0.0, 0.1787], ["N", 0.6667, 0.3333, 0.1787], ["N", 0.8333, 0.6667, 0.1787], ["N", 0.8333, 0.1667, 0.1787], ["Ga", 0.0, 0.5, 0.2202], ["Ga", 0.1667, 0.8333, 0.2202], ["Ga", 0.0, 0.0, 0.2202], ["Ga", 0.1667, 0.3333, 0.2202], ["Ga", 0.3333, 0.6667, 0.2202], ["Ga", 0.3333, 0.1667, 0.2202], ["Ga", 0.5, 0.5, 0.2202], ["Ga", 0.6667, 0.8333, 0.2202], ["Ga", 0.5, 0.0, 0.2202], ["Ga", 0.6667, 0.3333, 0.2202], ["Ga", 0.8333, 0.6667, 0.2202], ["Ga", 0.8333, 0.1667, 0.2202], ["N", 0.1667, 0.6667, 0.2337], ["N", 0.3333, 1.0, 0.2337], ["N", 0.1667, 0.1667, 0.2337], ["N", 0.3333, 0.5, 0.2337], ["N", 0.5, 0.8333, 0.2337], ["N", 0.5, 0.3333, 0.2337], ["N", 0.6667, 0.6667, 0.2337], ["N", 0.8333, 1.0, 0.2337], ["N", 0.6667, 0.1667, 0.2337], ["N", 0.8333, 0.5, 0.2337], ["N", 0.0, 0.8333, 0.2337], ["N", 1.0, 0.3333, 0.2337], ["H", 0.3333, 1.0, 0.2554], ["H", 0.1667, 0.1667, 0.2554], ["H", 0.3333, 0.5, 0.2554], ["H", 0.5, 0.8333, 0.2554], ["H", 0.6667, 0.6667, 0.2554], ["H", 0.6667, 0.1667, 0.2554], ["H", 0.8333, 0.5, 0.2554], ["H", 0.0, 0.8333, 0.2554], ["H", 1.0, 0.3333, 0.2554], ["O", 0.5049, 0.0536, 0.7547], ["O", 0.4009, 0.0542, 0.9], ["La", 0.7024, 0.3674, 0.7358], ["O", 0.3189, 0.5508, 0.8674], ["Si", 0.0126, 0.8379, 0.9523], ["O", 0.7879, 0.3145, 0.7803], ["O", 0.51, 0.52, 0.9576], ["La", 0.7994, 0.1794, 0.8821], ["O", 0.5196, 0.8955, 0.8141], ["O", 0.5545, 0.4427, 0.7812], ["Si", 0.683, 0.9957, 0.9494], ["O", 0.3414, 0.7988, 0.6768], ["O", 0.7286, 0.7327, 0.8781], ["O", 0.6759, 0.3342, 0.6344], ["La", 0.3335, 0.3291, 0.8601], ["O", 0.8981, 0.3739, 0.7196], ["O", 0.2916, 0.7841, 0.7291], ["O", 0.9869, 0.16, 0.6935], ["O", 0.9509, 0.4747, 0.9602], ["La", 0.0982, 0.4219, 0.8285], ["La", 0.0768, 0.7742, 0.8153], ["O", 0.4804, 0.252, 0.8578], ["O", 0.1643, 0.3451, 0.9606], ["O", 0.9634, 0.1092, 0.8907], ["La", 0.4349, 0.7918, 0.7697], ["O", 0.2871, 0.357, 0.7592], ["La", 0.7078, 0.6905, 0.9299], ["O", 0.0194, 0.9755, 0.967], ["O", 0.2134, 0.8422, 0.6329], ["La", 0.1554, 0.1137, 0.6734], ["O", 0.9865, 0.8516, 0.9194], ["Si", 0.6997, 0.6095, 0.7023], ["O", 0.7514, 0.5038, 0.8619], ["O", 0.9593, 0.1349, 0.7609], ["La", 0.3173, 0.5097, 0.9307], ["O", 0.6785, 0.8534, 0.9623], ["La", 0.137, 0.1281, 0.7891], ["O", 0.5479, 0.0051, 0.9624], ["O", 0.9901, 0.5486, 0.6344], ["La", 0.6484, 0.3517, 0.8212], ["O", 0.0824, 0.669, 0.6953], ["O", 0.4229, 0.8248, 0.8765], ["O", 0.2788, 0.2912, 0.9086], ["La", 0.4137, 0.0232, 0.8474], ["O", 0.5633, 0.5439, 0.84], ["La", 0.4841, 0.2697, 0.9226], ["O", 0.0168, 0.9033, 0.699], ["O", 0.6775, 0.8786, 0.765], ["Si", 0.9274, 0.471, 0.7823], ["O", 0.6708, 0.1581, 0.8397], ["Si", 0.8074, 0.417, 0.9425], ["Si", 0.3746, 0.0406, 0.774], ["La", 0.3591, 0.8787, 0.9281], ["O", 0.0743, 0.474, 0.7774], ["O", 0.6742, 0.9803, 0.6993], ["O", 0.7644, 0.7074, 0.7301], ["Si", 0.654, 0.6708, 0.6427], ["O", 0.7725, 0.8745, 0.823], ["O", 0.8573, 0.2032, 0.6338], ["La", 0.9541, 0.9486, 0.8585], ["O", 0.8695, 0.709, 0.9659], ["O", 0.3315, 0.16, 0.9584], ["La", 0.87, 0.3769, 0.6698], ["O", 0.9884, 0.9793, 0.6367], ["O", 0.796, 0.5369, 0.924], ["O", 0.5186, 0.5248, 0.6337], ["O", 0.3039, 0.362, 0.8121], ["O", 0.2317, 0.5398, 0.7028], ["La", 0.0712, 0.808, 0.738], ["La", 0.9928, 0.7474, 0.66], ["O", 0.4362, 0.1465, 0.8006], ["Si", 0.2804, 0.6735, 0.8736], ["O", 0.6511, 0.8056, 0.63], ["O", 0.1925, 0.6786, 0.8466], ["O", 0.9788, 0.3963, 0.8681], ["O", 0.985, 0.1811, 0.8241], ["O", 0.9296, 0.5158, 0.8155], ["La", 0.0768, 0.1439, 0.9323], ["O", 0.6444, 0.2497, 0.6929], ["La", 0.5564, 0.761, 0.8443], ["O", 0.9016, 0.5782, 0.763], ["La", 0.5127, 0.322, 0.6651], ["O", 0.6792, 0.7033, 0.6766], ["O", 0.2563, 0.0489, 0.7549], ["La", 0.8413, 0.9671, 0.7271], ["O", 0.3461, 0.6891, 0.9597], ["Si", 0.4029, 0.4398, 0.7837], ["O", 0.15, 0.828, 0.9611], ["O", 0.4886, 0.962, 0.6341], ["La", 0.7259, 0.7074, 0.7818], ["La", 0.9631, 0.5849, 0.886], ["O", 0.2046, 0.6485, 0.9043], ["O", 0.9994, 0.7678, 0.8583], ["La", 0.0867, 0.3521, 0.7332], ["Si", 0.6522, 0.5665, 0.8691], ["O", 0.791, 0.6682, 0.6305], ["O", 0.4579, 0.6083, 0.7872], ["O", 0.1675, 0.0268, 0.8326], ["O", 0.5423, 0.4949, 0.8956], ["Si", 0.3444, 0.8182, 0.6426], ["O", 0.5606, 0.4637, 0.7087], ["O", 0.8047, 0.5617, 0.6883], ["O", 0.2848, 0.8778, 0.787], ["O", 0.9753, 0.8607, 0.7789], ["La", 0.7901, 0.01, 0.659], ["La", 0.7665, 0.0768, 0.7992], ["O", 0.6589, 0.9753, 0.916], ["O", 0.6674, 0.3422, 0.9624], ["O", 0.7842, 0.308, 0.9174], ["O", 0.3302, 0.6775, 0.63], ["Si", 0.233, 0.683, 0.701], ["La", 0.4817, 0.0184, 0.7043], ["O", 0.3118, 0.2132, 0.6331], ["O", 0.8296, 0.1279, 0.9609], ["O", 0.3502, 0.1107, 0.6868]]}, "definitions": "The barrier for holes is the channel's valence edge less the insulator's, and that for electrons is the insulator's conduction edge less the channel's. By our own rule, the glass's valence edge passes over one filled level for every 20 anions, which in oxides usually puts it 0.2 to 0.7 eV under the highest, and with nitrogen can put it further. Its conduction edge passes over up to as many empty levels that are spread over fewer than ten atoms.", "run_times": ["r²SCAN and HSE06 on the channel's crystal (4 atoms): 11 s on 16 vCPUs (Intel Xeon).", "melt, quench and vibrations of the glass with PET-MAD, 6 runs (98 atoms): 1,743 to 2,119 s each on 4 vCPUs (AMD EPYC).", "r²SCAN relaxation of the glass in the DFT code, 6 runs (98 atoms): 202 to 848 s each on 16 vCPUs (AMD EPYC, Intel Xeon).", "levels of the glass in the DFT code, once with HSE06 and twice with dielectric-dependent PBE0, 6 runs (98 atoms): 207 to 514 s each on 16 vCPUs (AMD EPYC).", "melt and quench of the insulator on the channel with PET-MAD, 10 runs (283 atoms): 1,240 to 1,668 s each on 16 vCPUs (AMD EPYC).", "r²SCAN relaxation of the stack in the DFT code, 10 runs (373 atoms): 466 to 1,004 s each on 16 vCPUs (AMD EPYC, Intel Xeon)."]}